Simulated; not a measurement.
{"formula": "LiBeN2H5F4", "space_group": "Pna2_1", "property": "point defect", "of": {"defect": "S on F's site", "site": ["F", "4a", 0.195, 0.8868, 0.8003]}, "method": {"name": "DD-RSH-CAM supercell at one k-point, with the atoms held where r²SCAN left them after a search in PBEsol, and corrected for its size", "program": "VASP 6.6.1, with our DFT code for the band gap and the permittivities, and pydefect 0.10.1 for the correction", "known_error": "Four deep acceptors' levels were 0.4 to 1.2 eV deeper than measured."}, "notes": ["Only the nearest neighbours are listed, so longer bonds may be left out.", "In our tests on seven alkali halides, DD-RSH-CAM's gap was within 0.45 eV of the measured one in five, and 0.8 and 1.3 eV too wide in the two fluorides. So this gap may be too wide, and levels may lie nearer one edge or both than is given.", "The remaining notes are on the crystal's structure and ground state.", "The gap in r²SCAN is typically 20 to 30% too narrow, by our tests."], "caution": "Some of these results are doubtful; see the notes after them.", "structure": {"cell": {"a": 9.789, "b": 8.807, "c": 5.046}, "sites": [["Li", "4a", 0.1817, 0.0635, 0], ["Be", "4a", 0.158, 0.8712, 0.4995], ["N", "4a", 0.0222, 0.5868, 0.9861], ["N", "4a", 0.0562, 0.275, 0.4916], ["H", "4a", 0.0099, 0.5397, 0.8009], ["H", "4a", 0.0265, 0.1986, 0.349], ["H", "4a", 0.0463, 0.2265, 0.6766], ["H", "4a", 0.122, 0.6174, 0.0039], ["H", "4a", 0.1575, 0.3009, 0.4593], ["F", "4a", -0.0025, 0.8587, 0.4821], ["F", "4a", 0.195, 0.8868, 0.8003], ["F", "4a", 0.2029, 0.015, 0.3496], ["F", "4a", 0.2215, 0.7274, 0.3803]], "relaxed_in": "r²SCAN", "starting_structure": "a measured one from the Crystallography Open Database"}, "values": {"host_band_gap_eV": 11.18, "stable_charges": [1, -1], "further_charges_may_be_stable": true, "transition_levels": [{"charges": "+1/-1", "above_valence_band_eV": 5.48, "below_conduction_band_eV": 5.7}]}, "ground_state": {"method": "r²SCAN", "program": "our DFT code", "energy_above_hull_meV_per_atom": 107, "magnetic_order": "none"}, "notes_on_the_results": {"notes": ["Charges from +1 to −1 were calculated, in a supercell of 104 atoms whose images lie 10.1 Å apart. There, at one mean-value k-point, away from Γ, VASP relaxed twelve defect structures with PBEsol, and then, with r²SCAN, the best at each charge that the defect held. A relaxation stops, often at its first step in the second functional, once it is predicted to gain under 4 meV more in the first or 8 meV in the second, and that gain is counted. One that runs out of steps may have up to 50 meV left. The size correction (after Kumagai and Oba) uses a static permittivity of 4.6 to 6.0 by axis. Of three sites it is on the one that is lowest at a charge of −1, by 0.17 and 0.30 eV in PBEsol. Its other charges were started only there, and on another site its levels may differ. Of the four sites that F has, only three were calculated.", "VASP then ran DD-RSH-CAM on three of the defect's structures and on the perfect cell, with the atoms held. Those are the states that were stable in r²SCAN or might become so, and the hybrid hasn't tested any other charge. The valence-band top is the perfect cell's highest level, moved by r²SCAN's step from its k-point to the true top, and the gap of 11.2 eV is DD-RSH-CAM's by our DFT code. DD-RSH-CAM's share of exact exchange falls from 100% at short range to 50% at long range, which is the inverse of the crystal's electronic permittivity, and is half way between at 0.3 Å.", "As the Fermi level rises through the gap, the defect's charge goes from +1 to −1. (+1/−1) lies 5.48 eV above the valence-band top and 5.70 eV below the conduction-band bottom. It takes more than one electron at once, but there the charge 0 lies 0.02 eV higher, so near that a negative U isn't shown.", "Counting from the valence-band top, the study from r²SCAN's energies, in HSE06's gap of 7.5 eV, has (+1/−1) at 3.11 eV. That puts (+1/−1) 4.42 eV below HSE06's conduction-band bottom.", "At a charge of −1, it has 2 H at 1.89 to 1.93 Å, 1 Be at 2.01 Å and 1 Li at 2.25 Å, where F had 1 Be at 1.57 Å, 1 H at 1.82 Å and 1 Li at 1.86 Å, and one F atom has moved 0.7 Å away from the defect's site. At a charge of +1, it has 1 N at 1.77 Å and 1 Be at 2.15 Å, where F had 1 Be at 1.57 Å, 1 H at 1.82 Å and 1 Li at 1.86 Å (of which 1 Li is now 2.48 Å away and 1 H is now 2.21 Å away), and lies 0.3 Å off the site, and one N atom has moved 1.2 Å towards the defect's site.", "At a charge of +1, DD-RSH-CAM leaves a force of 1.3 eV/Å, net of any in the perfect cell, on an atom, so that state might gain up to some tenths of an eV by relaxing."]}, "run_times": {"this_property": ["Our DFT code, r²SCAN DFPT permittivity and Born charges with their ground state (52 atoms, 24 k-points, further k-points of its own for the field's response): 47 s on 16 vCPUs (Intel Xeon).", "Our DFT code, RPA@r²SCAN dielectric matrix at one q-point with its ground state (52 atoms, 2 k-points, 1,815 empty bands, 150 eV screening cutoff): 2.2 min on 16 vCPUs (Intel Xeon).", "Our DFT code, DD-RSH-CAM single point (52 atoms, 18 k-points): 3.2 min on 16 vCPUs (Intel Xeon).", "Our DFT code, DD-RSH-CAM's screened stand-in single point with band energies (52 atoms, 18 k-points, bands at 1 k-point): 3.8 min on 16 vCPUs (Intel Xeon).", "Our DFT code, r²SCAN single point (52 atoms, 24 k-points): 36 s on 4 vCPUs (Intel Xeon).", "Our DFT code, r²SCAN single point (52 atoms, 90 k-points): 9 s on 16 vCPUs (AMD EPYC).", "Our DFT code, HSE06 single point with band energies (52 atoms, 18 k-points, bands at 1 k-point): 1.9 min on 16 vCPUs (AMD EPYC).", "Our DFT code, r²SCAN single point with band energies (52 atoms, 54 k-points, bands at 4 k-points): 16 s on 16 vCPUs (AMD EPYC).", "Our DFT code, r²SCAN DFPT Γ-point phonons, permittivity and Born charges with their ground state (52 atoms, 24 k-points, further k-points of its own for the field's response): 70 s on 16 vCPUs (AMD EPYC).", "pydefect, finite-size charge corrections, 13 runs: 2 to 3 s each on 4 vCPUs, summing to 32 s.", "Its runs, timed or not, include those on the perfect crystal, and the semilocal search for the defect's structures."]}}